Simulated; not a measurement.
{"formula": "Sr2MgGa3", "space_group": "Fmmm", "property": "electric field gradients and quadrupole couplings", "method": {"name": "r²SCAN", "program": "dft", "known_error": "In our tests on 74 crystals, 83 quadrupole couplings of various elements lay typically 10% from the measured ones, and within 25% four times in five, though small ones can be far off."}, "notes": ["The gradients are for atoms at rest. Vzz is the tensor's principal value of largest size. A coupling is the size of eQVzz/h, for the isotope's tabulated quadrupole moment Q (Stone, IAEA, INDC(NDS)-0833, 2021). A site's number counts its element's sites in the structure's order."], "caution": "Some of these results are doubtful; see the notes after them.", "values": {"sites": {"Sr1": {"Vzz_1e21_V_per_m2": 1.36, "asymmetry": 0.63, "isotope": "87Sr", "quadrupole_coupling_size_MHz": 10.0, "highest_NQR_line_MHz": 1.62}, "Sr2": {"Vzz_1e21_V_per_m2": -1.47, "asymmetry": 0.11, "isotope": "87Sr", "quadrupole_coupling_size_MHz": 10.8, "highest_NQR_line_MHz": 1.8}, "Mg": {"Vzz_1e21_V_per_m2": 3.14, "asymmetry": 0.05, "isotope": "25Mg", "quadrupole_coupling_size_MHz": 15.1, "highest_NQR_line_MHz": 4.53}, "Ga1": {"Vzz_1e21_V_per_m2": 6.08, "asymmetry": 0.43, "Vzz_axis": "along a", "isotope": "69Ga", "quadrupole_coupling_size_MHz": 25.1, "highest_NQR_line_MHz": 13.0}, "Ga2": {"Vzz_1e21_V_per_m2": 9.79, "asymmetry": 0.33, "Vzz_axis": "along a", "isotope": "69Ga", "quadrupole_coupling_size_MHz": 40.5, "highest_NQR_line_MHz": 20.6}}}, "structure": {"cell": {"a": 8.409, "b": 9.346, "c": 16.118}, "sites": [["Sr", "8f", 0.25, 0.25, 0.25], ["Sr", "8g", 0.2469, 0, 0], ["Mg", "8i", 0, 0, 0.1678], ["Ga", "8i", 0, 0, 0.3384], ["Ga", "16m", 0, 0.2398, 0.4187]], "relaxed_in": "r²SCAN", "starting_structure": "a calculated one from the Alexandria database"}, "ground_state": {"method": "r²SCAN", "program": "dft", "energy_above_hull_meV_per_atom": 74, "magnetic_order": "none"}, "notes_on_the_results": {"notes": ["By Löwdin's projections, Ga1's p orbital along the axis of Vzz holds 0.85 electrons, and the two across it 0.86 each on average; Ga2's p orbital along the axis of Vzz holds 0.68 electrons, and the two across it 0.87 each on average. These counts move charge from anions to cations, so they compare only between sites with like neighbours, and to about 0.03 electron. In our tests an imbalance of under 0.2 electron followed the gradient poorly.", "At Sr1, Sr2 and Mg, a coarser mesh of k-points may change the gradient by up to a quarter, or by 0.04 × 10²¹ V/m² where it is small."]}, "run_times": {"this_property": ["r²SCAN single point with electric field gradients, 2 runs (12 atoms): 8 s (288 k-points) and 12 s (600 k-points) on 16 vCPUs (AMD EPYC).", "r²SCAN single point (12 atoms, 288 k-points): 9 s on 16 vCPUs (AMD EPYC).", "Together these used 7.7 vCPU-minutes."]}}